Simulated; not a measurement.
{"series": "β-Hydride elimination from X in BX3, in the gas", "what_changes": "the ligand X", "about": "These values are gathered from the members' own records, and the series may have further members that aren't given here. A pair of members is compared in the methods that have both. The methods disagree on it if two put it in opposite orders, each by more than any stated margin, and it's otherwise too close to tell if one is within that margin. Signs are counted likewise. A percentage is null where the mean size is within the margin. Agreement between methods doesn't show that they're right.", "quantities": [{"quantity": "the reaction's enthalpy at 298 K, in kJ/mol", "methods_and_checks": ["Single points, in Gaussian bases, on PBE0-D3(BJ) structures, with shared vibrational and spin–orbit terms. CCSD(T) is in a triple-zeta basis, with MP2's correction to quadruple zeta. A member may never have been made. The check that follows covers only the members that are marked as within it. On 16 measured enthalpies of reductive elimination (of H2, CH4, SiH4 or a halogen, mostly from groups 13 and 14), ωB97M-V is off by a mean of 11 kJ/mol (3.7%), and passes the marks that were set beforehand."], "members": [{"member": "BEt3 (X = Et)", "ωB97M-V": 138.9, "PBE0-D3(BJ)": 152.4, "r²SCAN-D4": 144.7, "ωB97M(2)": 138.8, "CCSD(T)": 133.3}, {"member": "B(nPr)3 (X = nPr, propyl)", "ωB97M-V": 123.6, "PBE0-D3(BJ)": 133.6, "r²SCAN-D4": 125.0, "ωB97M(2)": 123.6, "CCSD(T)": 119.9}, {"member": "B(iPr)3 (X = iPr, isopropyl)", "ωB97M-V": 121.3, "PBE0-D3(BJ)": 130.4, "r²SCAN-D4": 121.2, "ωB97M(2)": 121.5, "CCSD(T)": 118.7}, {"member": "B(iBu)3 (X = iBu, isobutyl)", "ωB97M-V": 116.2, "PBE0-D3(BJ)": 123.0, "r²SCAN-D4": 113.9, "ωB97M(2)": 115.7, "CCSD(T)": 113.3}, {"member": "B(tBu)3 (X = tBu, tert-butyl)", "ωB97M-V": 34.7, "PBE0-D3(BJ)": 38.5, "r²SCAN-D4": 28.2, "ωB97M(2)": 35.7, "CCSD(T)": 37.1}, {"member": "B(vinyl)3 (X = vinyl, vinyl)", "ωB97M-V": 188.6, "PBE0-D3(BJ)": 211.1, "r²SCAN-D4": 202.1, "ωB97M(2)": 185.0, "CCSD(T)": 183.7}, {"member": "B(NHMe)3 (X = NHMe, methylamido)", "ωB97M-V": 176.4, "PBE0-D3(BJ)": 188.3, "r²SCAN-D4": 181.5, "ωB97M(2)": 174.8, "CCSD(T)": 169.9}, {"member": "B(NEtMe)3 (X = NEtMe, ethylmethylamido)", "ωB97M-V": 139.7, "PBE0-D3(BJ)": 144.6, "r²SCAN-D4": 137.2, "ωB97M(2)": 137.9, "CCSD(T)": 135.8}, {"member": "B(NEt2)3 (X = NEt2, diethylamido)", "ωB97M-V": 136.0, "PBE0-D3(BJ)": 140.2, "r²SCAN-D4": 132.9, "ωB97M(2)": 133.1, "CCSD(T)": 131.4}, {"member": "B(NiPr2)3 (X = NiPr2, diisopropylamido)", "ωB97M-V": 90.6, "PBE0-D3(BJ)": 90.9, "r²SCAN-D4": 78.7, "ωB97M(2)": 84.4}, {"member": "B(OMe)3 (X = OMe, methoxo)", "ωB97M-V": 209.6, "PBE0-D3(BJ)": 216.1, "r²SCAN-D4": 215.6, "ωB97M(2)": 206.2, "CCSD(T)": 206.6}, {"member": "B(OEt)3 (X = OEt, ethoxo)", "ωB97M-V": 186.8, "PBE0-D3(BJ)": 189.9, "r²SCAN-D4": 187.9, "ωB97M(2)": 184.0, "CCSD(T)": 187.1}, {"member": "B(OiPr)3 (X = OiPr, isopropoxo)", "ωB97M-V": 174.4, "PBE0-D3(BJ)": 174.8, "r²SCAN-D4": 172.7, "ωB97M(2)": 172.4, "CCSD(T)": 176.4}], "agreement": {"margin": 4.0, "all methods": {"on_each_member's_sign": {"agree": 13, "disagree": 0}, "on_each_pair's_order": {"agree": 71, "disagree": 1, "too_close_to_tell": 6}}, "PBE0-D3(BJ) against ωB97M-V": {"on_each_member's_sign": {"agree": 13, "disagree": 0}, "on_each_pair's_order": {"agree": 71, "disagree": 0, "too_close_to_tell": 7}, "mean_difference": 7.46, "mean_absolute_difference_as_percent_of_the_mean_size": 5.3, "mean_absolute_difference_in_changes_between_members_as_percent_of_their_mean_size": 12.6}, "r²SCAN-D4 against ωB97M-V": {"on_each_member's_sign": {"agree": 13, "disagree": 0}, "on_each_pair's_order": {"agree": 72, "disagree": 0, "too_close_to_tell": 6}, "mean_difference": 0.369, "mean_absolute_difference_as_percent_of_the_mean_size": 3.3, "mean_absolute_difference_in_changes_between_members_as_percent_of_their_mean_size": 13.5}, "ωB97M(2) against ωB97M-V": {"on_each_member's_sign": {"agree": 13, "disagree": 0}, "on_each_pair's_order": {"agree": 72, "disagree": 0, "too_close_to_tell": 6}, "mean_difference": -1.82, "mean_absolute_difference_as_percent_of_the_mean_size": 1.4, "mean_absolute_difference_in_changes_between_members_as_percent_of_their_mean_size": 4.3}, "CCSD(T) against ωB97M-V": {"on_each_member's_sign": {"agree": 12, "disagree": 0}, "on_each_pair's_order": {"agree": 60, "disagree": 0, "too_close_to_tell": 6}, "mean_difference": -2.75, "mean_absolute_difference_as_percent_of_the_mean_size": 2.4, "mean_absolute_difference_in_changes_between_members_as_percent_of_their_mean_size": 6.3}}}, {"quantity": "the saddle point's enthalpy over the separate reactants at 298 K, in kJ/mol", "methods_and_checks": ["Single points, in Gaussian bases, on PBE0-D3(BJ) structures, with shared vibrational and spin–orbit terms. CCSD(T) is in a triple-zeta basis, with MP2's correction to quadruple zeta. A member may never have been made. The check that follows covers only the members that are marked as within it. A check on 9 measured activation energies (of β-hydride elimination from alkyls of B, Al and Ga, and of the decay of SiH4, Si2H6 and GeH4) missed its marks, as only 5 gave a saddle in PBE0. With ωB97M-V added for such saddles, 9 of the same cases give one, and ωB97M-V is off by a mean of 10 kJ/mol (6.3%), and most on Si2H6, whose saddle lies under its products. Its changes between like molecules are 83% off, and too few are clear for a verdict."], "members": [{"member": "BEt3 (X = Et)", "note": "It's within the check. PBE0-D3(BJ) gave no saddle here that could be followed down to both sides, so for this barrier the structures and vibrations of the saddle and the reactants are ωB97M-V's.", "ωB97M-V": 141.2, "PBE0-D3(BJ)": 136.6, "r²SCAN-D4": 132.7, "ωB97M(2)": 142.0, "CCSD(T)": 140.1}, {"member": "B(nPr)3 (X = nPr, propyl)", "note": "It's within the check. PBE0-D3(BJ) gave no saddle here that could be followed down to both sides, so for this barrier the structures and vibrations of the saddle and the reactants are ωB97M-V's. In enthalpy the saddle lies below the separate products, so parting those takes more than this barrier.", "ωB97M-V": 120.9, "PBE0-D3(BJ)": 115.8, "r²SCAN-D4": 111.0, "ωB97M(2)": 121.0, "CCSD(T)": 120.8}, {"member": "B(iPr)3 (X = iPr, isopropyl)", "note": "It's within the check.", "ωB97M-V": 129.5, "PBE0-D3(BJ)": 127.8, "r²SCAN-D4": 122.5, "ωB97M(2)": 131.6, "CCSD(T)": 130.5}, {"member": "B(iBu)3 (X = iBu, isobutyl)", "note": "It's within the check. PBE0-D3(BJ) gave no saddle here that could be followed down to both sides, so for this barrier the structures and vibrations of the saddle and the reactants are ωB97M-V's. In enthalpy the saddle lies below the separate products, so parting those takes more than this barrier.", "ωB97M-V": 115.4, "PBE0-D3(BJ)": 112.0, "r²SCAN-D4": 106.7, "ωB97M(2)": 115.8, "CCSD(T)": 115.9}, {"member": "B(tBu)3 (X = tBu, tert-butyl)", "note": "It's within the check.", "ωB97M-V": 125.0, "PBE0-D3(BJ)": 116.6, "r²SCAN-D4": 111.7, "ωB97M(2)": 127.2, "CCSD(T)": 127.9}, {"member": "B(vinyl)3 (X = vinyl, vinyl)", "ωB97M-V": 206.4, "PBE0-D3(BJ)": 223.8, "r²SCAN-D4": 217.8, "ωB97M(2)": 207.1, "CCSD(T)": 205.4}, {"member": "B(NHMe)3 (X = NHMe, methylamido)", "ωB97M-V": 317.0, "PBE0-D3(BJ)": 316.8, "r²SCAN-D4": 309.7, "ωB97M(2)": 319.0, "CCSD(T)": 317.2}, {"member": "B(NEtMe)3 (X = NEtMe, ethylmethylamido)", "ωB97M-V": 283.4, "PBE0-D3(BJ)": 277.3, "r²SCAN-D4": 268.3, "ωB97M(2)": 287.2, "CCSD(T)": 287.0}, {"member": "B(NEt2)3 (X = NEt2, diethylamido)", "ωB97M-V": 278.4, "PBE0-D3(BJ)": 272.4, "r²SCAN-D4": 263.8, "ωB97M(2)": 282.9, "CCSD(T)": 283.6}, {"member": "B(NiPr2)3 (X = NiPr2, diisopropylamido)", "ωB97M-V": 252.4, "PBE0-D3(BJ)": 249.7, "r²SCAN-D4": 237.8, "ωB97M(2)": 256.2}, {"member": "B(OMe)3 (X = OMe, methoxo)", "ωB97M-V": 310.0, "PBE0-D3(BJ)": 302.6, "r²SCAN-D4": 295.4, "ωB97M(2)": 314.2, "CCSD(T)": 316.3}, {"member": "B(OEt)3 (X = OEt, ethoxo)", "ωB97M-V": 284.7, "PBE0-D3(BJ)": 278.3, "r²SCAN-D4": 270.0, "ωB97M(2)": 288.5, "CCSD(T)": 292.5}, {"member": "B(OiPr)3 (X = OiPr, isopropoxo)", "ωB97M-V": 270.9, "PBE0-D3(BJ)": 267.1, "r²SCAN-D4": 259.4, "ωB97M(2)": 276.1, "CCSD(T)": 280.8}], "agreement": {"margin": 4.0, "all methods": {"on_each_member's_sign": {"agree": 13, "disagree": 0}, "on_each_pair's_order": {"agree": 71, "disagree": 0, "too_close_to_tell": 7}}, "PBE0-D3(BJ) against ωB97M-V": {"on_each_member's_sign": {"agree": 13, "disagree": 0}, "on_each_pair's_order": {"agree": 75, "disagree": 0, "too_close_to_tell": 3}, "mean_difference": -2.95, "mean_absolute_difference_as_percent_of_the_mean_size": 2.6, "mean_absolute_difference_in_changes_between_members_as_percent_of_their_mean_size": 6.3}, "r²SCAN-D4 against ωB97M-V": {"on_each_member's_sign": {"agree": 13, "disagree": 0}, "on_each_pair's_order": {"agree": 76, "disagree": 0, "too_close_to_tell": 2}, "mean_difference": -9.88, "mean_absolute_difference_as_percent_of_the_mean_size": 5.3, "mean_absolute_difference_in_changes_between_members_as_percent_of_their_mean_size": 7.2}, "ωB97M(2) against ωB97M-V": {"on_each_member's_sign": {"agree": 13, "disagree": 0}, "on_each_pair's_order": {"agree": 77, "disagree": 0, "too_close_to_tell": 1}, "mean_difference": 2.58, "mean_absolute_difference_as_percent_of_the_mean_size": 1.2, "mean_absolute_difference_in_changes_between_members_as_percent_of_their_mean_size": 2.2}, "CCSD(T) against ωB97M-V": {"on_each_member's_sign": {"agree": 12, "disagree": 0}, "on_each_pair's_order": {"agree": 61, "disagree": 0, "too_close_to_tell": 5}, "mean_difference": 2.93, "mean_absolute_difference_as_percent_of_the_mean_size": 1.5, "mean_absolute_difference_in_changes_between_members_as_percent_of_their_mean_size": 4.5}}}]}